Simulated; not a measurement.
{"formula": "W", "space_group": "Im-3m", "property": "dilute substitutional solute", "of": {"solute": "Bi"}, "method": {"name": "r²SCAN supercell, relaxed in a fixed cell and corrected for its strain", "program": "dft", "known_error": "In pure non-magnetic metals, plain r²SCAN missed 22 measured heats of solution by 0.13 eV on average and up to 0.5, 32 changes of volume by 0.6 Å³ and up to 3.8, with transition metals' the worst, and 18 bindings with a vacancy by 0.07 eV and up to 0.2, and all three heats at saturation were 0.3 to 0.7 eV too high."}, "notes": ["One atom of Bi took the place of one of W in a supercell of 54 atoms that repeats every 9.5 Å, and the atoms were relaxed in the fixed cell.", "No site between the atoms was calculated. Each relaxation kept its starting symmetry, so a lower form with less would have been missed. Zero-point motion and the entropy of vibrations are left out.", "The values leave out spin–orbit coupling."], "values": {"replaces": "W", "heat_of_solution_from_its_element_eV": 3.93, "heat_of_solution_at_saturation_eV": 3.93, "change_of_volume_Å3_per_solute_atom": 6.3, "strongest_binding_with_a_neighbouring_vacancy_eV": 1.37}, "structure": {"cell": {"a": 3.169}, "sites": [["W", "2a", 0, 0, 0]], "relaxed_in": "r²SCAN", "starting_structure": "a measured one from the Crystallography Open Database"}, "ground_state": {"method": "r²SCAN", "program": "dft", "energy_above_hull_meV_per_atom": 0, "magnetic_order": "none"}, "notes_on_the_results": {"notes": ["Its heat of solution is 3.93 eV, counted from rhombohedral Bi (space group R-3m). None of the compounds of Bi that were calculated would form first, so the heat at saturation is the same. The higher that is, the less dissolves.", "Relaxing moves the nearest atoms: 14 W by 0.05 Å outwards on average. By the cell's stress and the host's bulk modulus, each atom of Bi would swell the crystal by 6.3 Å³, or 40% of a mean atom's volume. For the fixed cell's strain, 0.03 eV has been taken off its energy there. No moment was put on the solute.", "Its binding energy with a vacancy of W at 2.74 Å is 1.37 eV, so they attract. There the Bi moves 0.44 Å towards the empty site, which is 16% of the way. With other neighbours it is 0.32 eV for W at 3.17 Å. Each is counted from the solute and the vacancy in cells of their own, with every cell corrected for its strain."]}, "run_times": {"this_property": ["Choice of a supercell: 3 s on 16 vCPUs (Intel Xeon).", "r²SCAN single point, 3 runs (1 atom, 24×24×24 k-mesh): 5 s each on 4 vCPUs (AMD EPYC), summing to 15 s.", "r²SCAN single point, 8 runs: from 20 s (54 atoms, 3×3×3 k-mesh, spin-polarised) to 2.6 min (53 atoms, 256 k-points) on 16 vCPUs (AMD EPYC), summing to 8.8 min.", "r²SCAN relaxation in a fixed cell, 8 runs (3×3×3 k-mesh): from 13 s (54 atoms, 4 steps) to 48 s (53 atoms, 6 steps) on 16 vCPUs (AMD EPYC), summing to 3.6 min.", "Together these used 3.3 vCPU-hours.", "Its runs, timed or not, include those on the perfect crystal, but not any shared ones behind its elements' energies and its competing phases."]}}